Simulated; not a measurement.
{"formula": "AgAmBr6", "space_group": "C2/m", "property": "band gap", "method": {"name": "HSE06, without phonons or spin–orbit coupling", "program": "our DFT code", "known_error": "We have no test on such magnets, and in our tests on four magnetic dioxides of actinides HSE06 missed the measured gap by 0.3 eV on average."}, "notes": ["Whether the gap is direct is judged in the zone of the magnetic cell, which is 4 times as large as the crystal's primitive cell and folds its bands.", "With americium this gap may depend on the code: in our one test, of its diiodide, VASP's was 0.4 eV narrower than our DFT code's.", "Spin–orbit coupling, which is left out, splits a partly filled f shell, and may change this gap markedly.", "The remaining notes are on the crystal's structure and ground state.", "Nearly all the compounds of Am from which the hull is built are copies of like elements' compounds, so a missing competing phase is likelier than usual.", "A partly filled 5f shell has several states in r²SCAN, and a calculation can end in one that is up to 0.1 eV per atom above the lowest, with another gap and another ranking of the magnetic orders. In our tests against measurement, r²SCAN bound trivalent americium too weakly, by about 0.8 eV for each Am atom, and tetravalent by 0.4. So it can make americium divalent where it really isn't.", "The ground state's moments on americium are the spins alone, without the orbital moments that spin–orbit coupling brings. In trivalent americium, the usual kind, the orbital moment cancels the spin, so americium may really have no moment.", "r²SCAN puts the filled 5f levels of americium too high and the empty ones too low, so the real gap may be much wider than r²SCAN's, as it was by 1.5 to 2 eV in our tests of three dioxides.", "r²SCAN+rVV10 can choose the wrong magnetic order, or give one to a crystal that really has none."], "caution": "The crystal's structure or ground state is in some doubt; see the notes after the results.", "values": {"band_gap_eV": 0.51, "gap_type": "indirect", "least_direct_gap_eV": 0.55, "band_gap_with_spin_orbit_eV": null}, "structure": {"cell": {"a": 7.074, "b": 11.243, "c": 6.741, "beta": 111.13}, "sites": [["Ag", "2a", 0, 0, 0], ["Am", "2d", 0, 0.5, 0.5], ["Br", "4i", 0.2609, 0, 0.7363], ["Br", "8j", 0.2252, 0.1678, 0.2419]], "relaxed_in": "r²SCAN+rVV10", "starting_structure": "a guess, made by putting other elements into another crystal's structure, with its cell estimated from like compounds, by learned potentials and a fit to DFT's volumes"}, "ground_state": {"method": "r²SCAN+rVV10", "program": "our DFT code", "energy_above_hull_meV_per_atom": 89, "band_gap_eV": 0.11, "band_gap_with_spin_orbit_eV": 0.11, "magnetic_order": "antiferromagnetic"}, "notes_on_the_results": {"notes": ["HSE06 with spin–orbit coupling isn't set up here for magnets. The change that the coupling makes in r²SCAN+rVV10 would leave a gap of 0.51 eV, but what it does to this partly filled shell there needn't hold in HSE06.", "The remaining notes are on the crystal's structure and ground state.", "The ground state's band edges weren't searched for again with spin–orbit coupling, so its gap with that may be too wide."]}, "run_times": {"this_property": ["Our DFT code, HSE06 single point with band energies, 6 runs (32 atoms, 9 k-points, spin-polarised): from 12 min (bands at 7 k-points) to 17 min (bands at 9 k-points) on 32 vCPUs, summing to 91 min.", "Our DFT code, PBEsol+U single point, 2 runs (32 atoms, 6 k-points, spin-polarised): 26 s to 2.7 min each on 4 vCPUs.", "Our DFT code, PBEsol+U single point (32 atoms, 6 k-points, spin-polarised): 2.2 min on 16 vCPUs (AMD EPYC).", "Our DFT code, PBEsol+U search for the lowest filling of the orbitals (32 atoms, 6 k-points, spin-polarised, light settings): 3.2 min on 4 vCPUs (AMD EPYC).", "Together these used 50 vCPU-hours."]}}